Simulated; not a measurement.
{"formula": "ZrFe2BC", "space_group": "Cmcm", "property": "altermagnetism and spin splitting", "method": {"name": "r²SCAN", "program": "dft", "known_error": "Its classing of a given order agreed with a second analysis for all 137 antiferromagnets in our tests, so it is as sure as the calculated order and structure."}, "notes": ["The remaining notes are on the crystal's structure and ground state.", "r²SCAN puts the magnetic metals Cr, Fe and Co too low in energy beside many of their compounds, so one that has been made can seem unstable, most of all where that element is among its competing phases.", "r²SCAN can give a metal moments that are too large, or that the real one lacks, and can choose the wrong order."], "caution": "The crystal's structure or ground state is in some doubt; see the notes after the results.", "structure": {"cell": {"a": 3.291, "b": 10.106, "c": 6.595}, "sites": [["Zr", "4c", 0, 0.4587, 0.25], ["Fe", "8f", 0, 0.1771, 0.0639], ["B", "4c", 0, 0.7372, 0.25], ["C", "4a", 0, 0, 0]], "relaxed_in": "r²SCAN", "starting_structure": "a calculated one from the Alexandria database"}, "values": {"is_altermagnet": false, "largest_spin_moment_within_a_sphere_μB": 1.96, "best_other_order_less_best_altermagnet_meV_per_magnetic_atom": -80}, "ground_state": {"method": "r²SCAN", "program": "dft", "energy_above_hull_meV_per_atom": 149, "magnetic_order": "antiferromagnetic"}, "notes_on_the_results": {"notes": ["In the calculated order, spins are parallel out to 3.29 Å, and opposed in all of the Fe–Fe pairs at 3.68 Å and in none at 3.97 Å. The real crystal's pattern can be another.", "It isn't an altermagnet, since a translation takes one spin's atoms to the other's, which makes the two spins' bands the same at every k-point. Of the orders that were searched, the best altermagnet lies 80 meV per Fe higher. That compares the best order of each sort on the structure and k-points of the search's rougher runs, and so leaves out what each gains by relaxing.", "The remaining notes are on the crystal's structure and ground state.", "Against the structure on which the magnetic orders were first compared, the lowest one's relaxation strains the crystal by up to 1.9%."]}}